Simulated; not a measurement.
{"formula": "BeAs2", "space_group": "C2/c", "property": "point defect", "of": {"defect": "S on As's site", "site": ["As", "8f", 0.1691, 0.0627, 0.9273]}, "method": {"name": "HSE06 supercell at one k-point, with the atoms held where r²SCAN left them after a search in PBEsol, and corrected for its size", "program": "VASP 6.6.1, with our DFT code for the band gap and the permittivities, and pydefect 0.10.1 for the correction", "known_error": "Twenty donors' levels were 0.13 eV from measured ones on average, but the eight deeper than 0.1 eV were 0.3 off and the worst 1.2."}, "notes": ["Only the nearest neighbours are listed, so longer bonds may be left out."], "caution": "Some of these results are doubtful; see the notes after them.", "structure": {"cell": {"a": 10.694, "b": 10.692, "c": 8.369, "beta": 108.61}, "sites": [["Be", "8f", 0.0826, 0.1862, 0.0755], ["Be", "8f", 0.17, 0.4389, 0.4242], ["As", "4e", 0, 0.0746, 0.25], ["As", "4e", 0, 0.5503, 0.25], ["As", "8f", 0.0798, 0.3125, 0.5705], ["As", "8f", 0.1691, 0.0627, 0.9273], ["As", "8f", 0.2381, 0.3122, 0.2504]], "relaxed_in": "r²SCAN", "starting_structure": "a guess, made by putting other elements into another crystal's structure, and relaxing or resizing it with learned potentials"}, "values": {"host_band_gap_eV": 1.01, "stable_charges": [1, 0], "transition_levels": [{"charges": "+1/0", "above_valence_band_eV": 0.53, "below_conduction_band_eV": 0.49}]}, "ground_state": {"method": "r²SCAN", "program": "our DFT code", "energy_above_hull_meV_per_atom": 0, "magnetic_order": "none"}, "notes_on_the_results": {"notes": ["Charges from +1 to −1 were calculated, in a supercell of 48 atoms whose images lie 9.9 Å apart. There, at one mean-value k-point, away from Γ, VASP relaxed 14 defect structures with PBEsol, and then, with r²SCAN, the best at each charge that the defect held. A relaxation stops, often at its first step in the second functional, once it is predicted to gain under 4 meV more in the first or 8 meV in the second, and that gain is counted. One that runs out of steps may have up to 50 meV left. The size correction (after Kumagai and Oba) uses a static permittivity of 11.5 to 12.0 by axis. Of three sites it is on the one that is lowest at a charge of +1, by 0.19 and 0.20 eV in PBEsol. Its other charges were started only there, and on another site its levels may differ. Of the five sites that As has, only three were calculated.", "VASP then ran HSE06 on three of the defect's structures and on the perfect cell, with the atoms held. Those are the states that were stable in r²SCAN or might become so, and the hybrid hasn't tested any other charge. The valence-band top is the perfect cell's highest level, moved by r²SCAN's step from its k-point to the true top, and the gap of 1.0 eV is HSE06's by our DFT code.", "A carrier is widely spread in the hybrid. In so small a cell its exchange with itself and the size correction then make its level too deep, so that isn't settled.", "A charge of −1 isn't counted, since its last carriers are probably the band's own, which only so small a cell holds near the defect.", "As the Fermi level rises through the gap, the defect's charge seems to go from +1 to 0, then −1. (+1/0) lies 0.53 eV above the valence-band top and 0.49 eV below the conduction-band bottom. (0/−1) isn't settled, and came out 0.86 eV above the valence-band top and 0.15 eV below the conduction-band bottom.", "Counting from the valence-band top, the study from r²SCAN's energies, in the same gap, has (+1/0) at 0.41 eV.", "At a charge of +1, it has 2 Be at 2.14 Å and 2 As at 2.40 to 2.43 Å, where As had 2 Be at 2.21 Å and 2 As at 2.43 Å. At a charge of 0, with one unpaired electron and 57% of the atoms' spin on one As and one S, it has 2 Be at 2.11 Å and 1 As at 2.42 Å, where As had 2 Be at 2.21 Å and 2 As at 2.43 Å (of which 1 As is now 2.66 Å away). At a charge of −1, it has 2 Be at 2.09 Å and 1 As at 2.40 Å, where As had 2 Be at 2.21 Å and 2 As at 2.43 Å (of which 1 As is now 2.86 Å away).", "At a charge of −1 a carrier has a wide orbital, which in so small a cell gains up to 0.14 eV too much by exchange with itself, so it may be bound that much less.", "At a charge of −1 the extra electrons spread widely from each of the search's usual starting structures that settled in PBEsol, whose conduction band lies too low. So four distorted starting structures were relaxed again at a k-point where that band lies 0.59 eV higher. None gave a settled structure with those electrons localised in the gap. A DX centre isn't ruled out.", "The remaining notes are on the crystal's structure and ground state.", "At its size, the gap in r²SCAN is typically 20 to 40% too narrow, by our tests, and can be under half the real one."]}, "run_times": {"this_property": ["Our DFT code, r²SCAN single point (24 atoms, 18 k-points): 17 s on 4 vCPUs (AMD EPYC).", "Our DFT code, HSE06 single point with band energies, 2 runs (24 atoms, 45 k-points): 4.1 min (bands at 2 k-points) and 4.5 min (bands at 1 k-point) on 32 vCPUs (AMD EPYC).", "Our DFT code, r²SCAN single point with band energies (24 atoms, 45 k-points, bands at 4 k-points): 12 s on 16 vCPUs (AMD EPYC).", "Our DFT code, r²SCAN DFPT Γ-point phonons, permittivity and Born charges with their ground state (24 atoms, 100 k-points, further k-points of its own for the field's response): 5.8 min on 16 vCPUs (AMD EPYC).", "pydefect, finite-size charge corrections, 15 runs: 2 s each on 4 vCPUs, summing to 30 s.", "Its runs, timed or not, include those on the perfect crystal, and the semilocal search for the defect's structures."]}}